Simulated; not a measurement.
{"formula": "PbYb2Se4", "space_group": "Pnma", "property": "band gap", "method": {"name": "HSE06, without phonons or spin–orbit coupling", "program": "dft", "known_error": "We have no test on such magnets, and in our tests on 44 magnetic insulators of 3d metals HSE06 missed the measured gap by 0.7 eV on average."}, "notes": ["Whether the gap is direct is judged in the zone of the magnetic cell, which is twice as large as the crystal's primitive cell and folds its bands.", "Spin–orbit coupling, which is left out, may narrow or close this gap.", "In our tests on 186 insulators with lead, it took 0.3 eV off the gap in the median, and up to 1.4.", "HSE06 with spin–orbit coupling isn't set up here for magnets.", "The remaining notes are on the crystal's structure and ground state.", "r²SCAN binds trivalent Yb too weakly, by about 0.6 eV for each Yb atom beyond its usual error, and divalent YbCl₂ by 0.4, in our tests against measurement. It also puts Yb's filled 4f levels too high, which narrows the gap of a compound of divalent Yb or closes it.", "r²SCAN+rVV10 can give a metal moments that are too large, or that the real one lacks, and can choose the wrong order."], "caution": "The crystal's structure or ground state is in some doubt; see the notes after the results.", "structure": {"cell": {"a": 12.278, "b": 4.078, "c": 14.964}, "sites": [["Pb", "4c", 0.2239, 0.25, 0.1663], ["Yb", "4c", 0.0638, 0.25, 0.3902], ["Yb", "4c", 0.0822, 0.25, 0.9014], ["Se", "4c", 0.0878, 0.25, 0.5765], ["Se", "4c", 0.3685, 0.25, 0.5271], ["Se", "4c", 0.2909, 0.25, 0.8249], ["Se", "4c", 0.4847, 0.25, 0.2868]], "relaxed_in": "r²SCAN+rVV10", "starting_structure": "a calculated one from the Materials Project"}, "values": {"band_gap_eV": 1.32, "gap_type": "direct", "least_direct_gap_eV": 1.32, "band_gap_with_spin_orbit_eV": null, "sizes_of_the_largest_moments_within_atomic_spheres_μB": {"Yb": 0.96}}, "ground_state": {"method": "r²SCAN+rVV10", "program": "dft", "energy_above_hull_meV_per_atom": 70, "band_gap_eV": 0.0, "band_gap_with_spin_orbit_eV": 0.0, "magnetic_order": "antiferromagnetic"}, "notes_on_the_results": {"notes": ["The structure was relaxed as a metal's, since r²SCAN+rVV10 leaves it no gap.", "The remaining notes are on the crystal's structure and ground state.", "The crystal's relaxation moved far from the starting structure.", "Learned potentials relaxed some other structures of this formula and put them higher, and DFT didn't calculate them, so one may still be lower.", "In its magnetic order, a distortion strains the crystal by up to 0.7% and shifts atoms by up to 0.04 Å, which is averaged out in the structure that is given.", "With an open 4f shell on Yb, the crystal may really have a gap: in our tests r²SCAN left none in NaYbS₂, to which HSE06 gave 2.2 eV.", "Spin–orbit coupling takes the ground state's density of states at the Fermi level from 0.70 to 0.84 per eV per atom."]}, "run_times": {"this_property": ["HSE06 single point with band energies (56 atoms, 4 k-points, bands at 3 k-points, spin-polarised): 5.4 h on 32 vCPUs (Intel Xeon)."]}}